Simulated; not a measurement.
{"formula": "Na2Mg(CO3)2", "space_group": "R-3", "property": "relaxed structure and ground state", "method": {"name": "rVV10", "program": "VASP 6.6.1", "in_general": "The crystal is relaxed with density functional theory in VASP, a plane-wave PAW code, using rVV10, a nonlocal van der Waals functional, with spin. DFT starts from a learned potential's guess (PET-MAD or PET-OMat) where that lies near the starting structure, and from the starting structure too where the guess goes far. A few collinear magnetic orders are tried wherever a moment survives, and the relaxation keeps the starting symmetry unless such an order lowers it. All this is at 0 K, for perfectly ordered crystals, without zero-point energy, spin–orbit coupling or a Hubbard U. VASP gives the energies, forces and stresses, and our own optimiser moves the atoms and the cell, with the stress corrected for the finite cutoff."}, "structure": {"cell": {"a": 4.961, "c": 16.368}, "sites": [["Na", "6c", 0, 0, 0.1976], ["Mg", "3a", 0, 0, 0], ["C", "6c", 0, 0, 0.4095], ["O", "18f", 0.0431, 0.4473, 0.2557]], "relaxed_in": "rVV10", "starting_structure": "a measured one from the Crystallography Open Database", "before_relaxation": {"space_group": "R-3", "cell": {"a": 4.942, "c": 16.406}, "sites": [["Na", "6c", 0, 0, 0.196], ["Mg", "3a", 0, 0, 0], ["C", "6c", 0, 0, 0.41], ["O", "18f", 0.0403, 0.4657, 0.2567]]}}, "values": {"volume_Å3_per_atom": 10.57, "density_g_per_cm3": 2.72, "formation_energy_eV_per_atom": -2.011, "band_gap_eV": 4.41, "least_direct_gap_eV": 4.59, "magnetic_order": "none"}, "measured": ["Measured at an unlisted temperature: a = 4.942 Å and c = 16.406 Å (American Mineralogist 58, 211, 1973; COD 9000298). The relaxed volume is 0.5% larger. In the measured cell, the relaxed fractional coordinates put every atom within 0.10 Å of its measured place."], "notes_on_the_results": {"notes": ["Relaxed Na₂Mg(CO₃)₂: space group R-3, 11 atoms in the primitive cell, 10.57 Å³ per atom, 2.72 g/cm³", "Neighbours: Na has 6 O (3 at 2.32 and 3 at 2.57 Å) [3 more O at 3.01 Å]. Mg has 6 O at 2.09 Å [MgO₆ octahedron, angles 87 to 93°]. C has 3 O at 1.30 Å. O has 1 C at 1.30 Å, 1 Mg at 2.09 Å and 2 Na at 2.32 and 2.57 Å. The shortest Na–Na distance is 3.04 Å and Na–Mg 3.23 Å.", "Formation energy: −2.011 eV per atom, from bcc Na (space group Im-3m), hcp Mg (space group P6_3/mmc), graphite (space group P6_3/mmc) and O₂ molecules.", "Magnetism: no moments survive from a start with parallel spins.", "Band gap (rVV10): 4.41 eV, indirect, from the zone-boundary point k = (0.5, 0, 0.5) to Γ. The least direct gap is 4.59 eV, at Γ. Here k is in the reciprocal axes of the conventional cell."]}, "run_times": {"this_calculation": ["VASP, rVV10 single point, 2 runs (11 atoms): 30 s (50 k-points, spin-polarised, light settings) and 42 s (196 k-points) on 16 vCPUs (AMD EPYC).", "The learned potential PET-OMat, finite-difference Hessian to precondition DFT's relaxation (11 atoms): 7 s on 4 vCPUs (Intel Xeon).", "VASP, rVV10 relaxation (11 atoms, 50 k-points, 4 steps): 57 s on 16 vCPUs (AMD EPYC).", "VASP, rVV10 single point with band energies (11 atoms, 81 k-points, bands at 170 k-points): 73 s on 16 vCPUs (AMD EPYC).", "Together these used 54 vCPU-minutes."]}}